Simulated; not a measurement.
{"formula": "Ti2Nb3Ge3", "space_group": "Cmcm", "property": "relaxed structure and formation energy", "method": {"name": "r²SCAN", "program": "dft", "known_error": "On alloys and other crystals with few anions or none in our tests, it missed measured formation enthalpies by 0.05 eV per atom and volumes by 1.5% on average. Its competing phases and elements may have used any of our builds. Put on one zero, their energies agreed within 0.13 meV per atom in nine of ten, but about one magnetic run in fifty ended in another state."}, "notes": ["A learned potential took the relaxation's first steps, and DFT finished it. No distortion of lower symmetry was looked for, except any that an order of spins or orbitals brings, so the crystal may be unstable against one.", "The hull is built from a list of measured and predicted phases of these elements, in the same method. Most of those were relaxed by a learned potential and then loosely by DFT, which in a few left the potential's cell as it was.", "In our tests the cohesive energies of 22 transition metals missed by 0.4 eV per atom on average, and a compound carries its elements' errors in proportion.", "The states at the Fermi level are averaged over about 0.1 eV.", "A label such as Nb1 counts that element's sites, in the structure's order.", "The formation energy is relative to ω-Ti (lower in r²SCAN than its usual form), bcc Nb and diamond Ge."], "values": {"formation_energy_eV_per_atom": -0.607, "energy_above_hull_meV_per_atom": 49, "cohesive_energy_eV_per_atom": 5.65, "band_gap_eV": 0.0, "states_at_fermi_level_per_eV_per_atom": 0.73, "unenhanced_sommerfeld_coefficient_mJ_per_K2_per_mol_of_atoms": 1.73, "density_g_per_cm3": 7.55, "volume_Å3_per_atom": 16.29, "magnetic_order": "none", "list_of_orders": [{"order": "parallel spins (0.2 μB on Nb)", "energy_meV_per_magnetic_atom": 0}, {"order": "spins opposed in 2/3 of the Nb–Nb pairs at 4.73 Å (0.2 μB on Nb)", "energy_meV_per_magnetic_atom": 6.4}, {"order": "no moments", "energy_meV_per_magnetic_atom": 13.5}], "dimensions_of_bonding": 3, "is_polar": false, "nearest_neighbours_Å": {"Ti–Ti": 2.59, "Nb–Ge": 2.62}, "neighbours": {"Ti": "2 Ti at 2.59 Å, 6 Ge (2 at 2.64 and 4 at 2.68 Å) and 6 Nb (2 at 3.12, 2 at 3.26 and 2 at 3.41 Å)", "Nb1": "5 Ge (2 at 2.69, 1 at 2.94 and 2 at 3.00 Å), 6 Nb (2 at 2.96 and 4 at 3.14 Å) and 4 Ti at 3.41 Å", "Nb2": "5 Ge at 2.62 to 2.83 Å, 6 Nb at 2.96 to 3.36 Å and 4 Ti (2 at 3.12 and 2 at 3.26 Å)", "Ge1": "5 Nb (2 at 2.67, 1 at 2.94 and 2 at 3.00 Å), 4 Ti at 2.68 Å and 2 Ge at 2.95 Å", "Ge2": "5 Nb at 2.62 to 2.83 Å, 4 Ti (2 at 2.64 and 2 at 2.68 Å) and 2 Ge at 3.03 Å"}, "lowest_mixture_of_other_formulas": [{"formula": "Ti3Nb7Ge6", "space_group": "Cm", "share_of_atoms": 0.857, "formation_energy_eV_per_atom": -0.641, "structure_is_from": "our own calculations"}, {"formula": "Ti5Ge3", "space_group": "P6_3/mcm", "share_of_atoms": 0.143, "formation_energy_eV_per_atom": -0.75, "structure_is_from": "the Materials Project"}], "energy_above_that_mixture_meV_per_atom": 49}, "structure": {"cell": {"a": 13.503, "b": 7.453, "c": 5.18}, "sites": [["Ti", "8e", 0.1656, 0, 0], ["Nb", "4c", 0, 0.2989, 0.25], ["Nb", "8g", 0.1243, 0.6267, 0.25], ["Ge", "4c", 0, 0.9048, 0.25], ["Ge", "8g", 0.1994, 0.3019, 0.25]], "relaxed_in": "r²SCAN", "before_relaxation": {"source": "a calculated one from the Alexandria database", "space_group": "P6_3/mcm", "cell": {"a": 7.653, "c": 5.212}, "sites": [["Ti", "4d", "1/3", "2/3", 0], ["Nb", "6g", 0.2426, 0, 0.25], ["Ge", "6g", 0.6022, 0, 0.25]]}}, "notes_on_the_results": {"notes": ["The crystal's relaxation began in space group P6_3/mcm with 16 atoms in the primitive cell, and didn't keep that symmetry.", "Another structure of this formula, one from our own calculations in space group Fmm2, lies 40 meV per atom below the crystal. That structure has a formation energy of −0.648 eV per atom and 16.4 Å³ per atom, and is listed with 16 atoms in its primitive cell. On its own mesh of k-points, that structure's gap is zero in r²SCAN.", "This is the lowest state found from ten collinear starts. The list's distances and energies, per Nb, are from rougher runs with fewer k-points, on the structure relaxed from parallel spins. With the two compared states relaxed and with the full k-points, this state lies 33 meV per Nb below parallel spins."]}, "run_times": {"relaxation_and_ground_state": ["The learned potential PET-MAD, first guess at the structure, which DFT may not use (16 atoms): 12 s on 4 vCPUs (Intel Xeon).", "r²SCAN single point, 10 runs (16 atoms): from 13 s (175 k-points, light settings) to 86 s (175 k-points, spin-polarised, light settings) on 4 vCPUs (Intel Xeon), summing to 6.0 min.", "r²SCAN single point, 19 runs: from 7 s (16 atoms, 252 k-points, spin-polarised, light settings) to 1.9 min (32 atoms, 126 k-points, spin-polarised, light settings) on 16 vCPUs, summing to 10 min.", "r²SCAN relaxation, 6 runs: from 11 s (16 atoms, 175 k-points, 6 steps) to 2.3 min (32 atoms, 240 k-points, spin-polarised, 12 steps) on 16 vCPUs, summing to 7.6 min.", "r²SCAN single point with band energies (16 atoms, 192 k-points, bands at 166 k-points): 18 s on 16 vCPUs (AMD EPYC).", "Together these used 5.2 vCPU-hours."]}}